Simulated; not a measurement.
{"property": "formation energy and charge levels of a defect in a 2D semiconductor or insulator", "host": "monolayer InSe (GaSe type)", "formula": "InSe", "defect": "Hf on a site of Se", "symbol": "Hf_Se", "series": ["Atoms on a site of Se, in monolayer InSe, with what is put in changing", "Monolayers with Hf on the site of an anion, with the host changing"], "method": "Plane-wave PAW DFT in our DFT code, on a free-standing monolayer that repeats only in its plane, with no symmetry and no vibrations. r²SCAN+rVV10 made 87 rough relaxations in a cell of 36 sites at one k-point, from different sites, remade bonds, random moves and net spins, and from the lowest neutral shapes among 120 relaxations in a learned potential. The search had no starts from the learned potential PET-MAD. In 3,051 other cases its starts gave a neutral form over 0.1 eV (4% of a typical gap) below the other first starts' in 1.0%, and such a form of another defect in 2.4%. That test covered only neutral states. r²SCAN+rVV10 relaxed the lowest few at each charge in the main cell of 144 sites at Γ, and HSE06, which has no dispersion here, relaxed the lowest few of those, and each charge's shape at the next. r²SCAN+rVV10 also tried HSE06's lowest. rev-vdW-DF2 relaxed only r²SCAN+rVV10's lowest, or failing that HSE06's. Each of these three functionals has its own lattice, which is held. Forces were brought under 0.025 eV/Å. The charges from −2 to +2 were tried. The screened hybrid is a single point on HSE06's structure. It is r²SCAN with a share of exact exchange that follows the sheet's calculated screening, from 14% at short range to 100% at long range. Spin–orbit coupling is only in the values that name it, which are single points with any moment along the normal. Each listed charge's lowest state in the main cell was tested by our DFT code's search for lower electronic states. A charged cell is corrected to a lone defect by our own form of the dielectric-slab correction (after Komsa and others, Phys. Rev. X 4, 031044), with r²SCAN+rVV10's static polarisabilities and the far atoms' potentials.", "lab_check_and_known_error": "This kind missed its lab check for levels, sites and ionisation energies, and passed it for the type of doping. The levels were measured by tunnelling in Mo and W dichalcogenides on substrates, while these sheets are free, and are themselves uncertain by 0.1 to 0.35 eV. With spin–orbit shifts added, HSE06's one-electron levels missed 21 measured depths by 0.30 eV on average (14% of the gap, against a mark of 10%), mostly by being shallower, and ordered 87% of clearly different pairs rightly. Its charge transition levels missed 12 by 0.29 eV (15%), the screened hybrid's by 0.27 (14%), and both ordered only 55% rightly. HSE06 had the measured type of doping in 24 of 26 cases, and the site, shape or spin in 10 of 14, some of them measured on thicker crystals, and two hosts' ionisation energies missed by 3% on average. Before doubtful measurements were set aside those were 25 of 29, 10 of 15 and, for three hosts, 6%. No formation energy was checked against a measurement. In r²SCAN+rVV10, and mostly in Mo and W dichalcogenides, a cell about twice as large moved formation energies and levels by 0.02 eV on average (under 1% of the mean energy or gap), though a shallow carrier's can move by 0.2. In that functional VASP repeated 49 formation energies to 0.02 eV on average (0.7% of their mean size), and 99 levels to under 0.01 eV (0.3% of the gap). In 59 cases from across this kind, a search with three times the starts found an HSE06 state that was over 0.1 eV lower (4% of a typical gap) at 10 of 195 charges, by up to 0.85 eV, though at none in a Mo or W dichalcogenide.", "definitions": "A defect counts as named while its guests stay near their sites and no other atom leaves its own by most of a bond. Other defects of the same atoms, such as swaps, weren't searched in full. Charge transition levels are thermodynamic, between the lowest shapes and spins found at each charge, and include the weakly screened energy of charging a sheet in vacuum. Of the band gaps, only the screened hybrid's and G₀W₀'s have that energy too, so a level just beyond another method's edge (a negative depth) can be inside a free sheet's gap. The screened hybrid's depths can be a few tenths of an eV too large, as its gap is mostly wider than G₀W₀'s and lacks spin–orbit coupling. A substrate or a dielectric would narrow the gap, and make donors and acceptors shallower. A carrier spreads over the cell if its mean weight on the outer half of the atoms is over 60% of that on all. A charge that is only such a carrier isn't counted, and a method that doesn't hold a charge has no value for its levels. A defect that is positive at mid-gap acts as a donor, and one that is negative as an acceptor, while a neutral one may still be a deep trap. There two charges are given where a level lies within 0.1 eV, and a neutral defect's spread carrier counts as given up. The screening length is 2π times the in-plane polarisability. One-electron levels are Kohn–Sham eigenvalues above that method's valence band, aligned by the far atoms with no charge correction. They're among the ten bands on either side of the last filled one, less those that spread over the cell. Without spin or spin–orbit coupling each holds two electrons. HSE06's solid reservoirs have r²SCAN+rVV10's cells, which are scaled to its own minimum unless they hold layers, chains or molecules. In a limit that is rich in one of the host's elements, the monolayer sets the other's, and no further compound is considered. A method in which the monolayer is unstable against its elements has no such limits. Heights count from the bent sheet, and nearest atoms are in Å from the defect's middle, with z along the normal. Moments are Hirshfeld's. A small v is a vacancy.", "notes": ["In HSE06 and r²SCAN+rVV10 neutral Hf_Se is metastable, since the same atoms are lower as another defect, which is described at the end. No barrier between them was calculated, and no other neutral value is of that form.", "Hf_Se(+1) is counted, in r²SCAN+rVV10 and the runs that start from it, with another shape. There: One Hf lies 0.37 Å beyond the sheet's outer plane of atoms, with 2 Se at 2.56 Å and 4 In at 2.87 (×2), 3.42 and 3.72 Å. A site of Se is empty, and around it In–In is 3.20 (×2) and 4.08 Å, against 4.01 Å in the perfect sheet. Of the host's atoms, these have drawn together: In–In from 4.01 to 3.20 Å (×2).", "At the charge +2 the atoms ended in HSE06 as another defect than when neutral, or didn't settle, so the levels and the stable charges leave it out.", "At the charge +1 the atoms ended as another defect than HSE06's, or didn't settle, in rev-vdW-DF2, so those values are left out.", "At the charge -2 the atoms ended in HSE06 as another defect than when neutral, or didn't settle, so the levels and the stable charges leave it out.", "In HSE06 the charge -1 is stable over less than 0.15 eV, which is within the method's error."], "host_values": {"lattice_constants_Å": {"HSE06": [4.039], "r²SCAN+rVV10": [4.007], "rev-vdW-DF2": [4.049]}, "bonds_in_HSE06_Å": {"In–Se": [2.65], "In–In": [2.8]}, "band_gap_eV": {"HSE06": 2.27, "screened hybrid": 3.18, "r²SCAN+rVV10": 2.07, "rev-vdW-DF2": 1.46, "r²SCAN+rVV10 with spin–orbit coupling": 2.05, "G₀W₀ from r²SCAN, on HSE06's structure": 3.02}, "valence_band_from_the_vacuum_eV": {"HSE06": -6.43, "screened hybrid": -6.95, "r²SCAN+rVV10": -6.27, "rev-vdW-DF2": -6.16, "r²SCAN+rVV10 with spin–orbit coupling": -6.24}, "static_screening_length_in_r²SCAN+rVV10_Å": 40.1, "carriers_trapped_by_the_perfect_sheet": {"about": "In the same cells and methods, the sheet with no defect was searched for a pair of holes or of electrons that traps itself, from joined atoms and broken bonds, and in HSE06 for a single carrier, from a few distortions. A positive depth means that they are lower trapped than in the band, and a negative one that the state is metastable. No barrier to trapping was calculated, and none of this was checked against a measurement.", "states": [{"carriers": "a hole", "structure_in_HSE06": "No bond is made or broken. The largest moment is 0.09 μB, on Se.", "transition": "(+1/0)", "above_the_valence_band_eV": {"HSE06": -0.24, "screened hybrid": 0.2}}, {"carriers": "two holes", "structure_in_HSE06": "One In lies 1.09 Å outwards from a site of In, with 3 Se at 2.52 Å. One In lies 1.09 Å outwards from a site of In, with 3 Se at 2.52 Å. Those two sites are 2.80 Å apart, one above the other.", "transition": "(+2/0)", "above_the_valence_band_eV": {"HSE06": -0.41, "screened hybrid": -0.05, "r²SCAN+rVV10": -0.74}}]}, "formation_energy_eV_per_formula_unit": {"HSE06": -1.29, "r²SCAN+rVV10": -1.2, "rev-vdW-DF2": -0.89}}, "formation_energy_when_neutral_eV": {"caution": "Some of these results are doubtful; see the notes after them.", "from hcp Hf and solid Se (P3_121)": {"HSE06": 4.68, "r²SCAN+rVV10": 4.69, "rev-vdW-DF2": 4.08}, "on the two limits": "They are lower bounds, since a guest's own compounds with the host's elements may form first, which can raise them by several eV.", "In-rich, with Hf from hcp Hf": {"HSE06": 3.38, "r²SCAN+rVV10": 3.49, "rev-vdW-DF2": 3.19}, "Se-rich, with Hf from hcp Hf": {"HSE06": 4.68, "r²SCAN+rVV10": 4.69, "rev-vdW-DF2": 4.08}, "notes_on_the_results": {"caution": ["At the charge 0 the same atoms were 1.3 eV lower as another defect, in HSE06, which isn't counted."]}}, "charge_with_the_Fermi_level_at_mid_gap": {"HSE06": "0", "screened hybrid": "0", "r²SCAN+rVV10": "0"}, "charges_stable_within_the_gap": {"HSE06": [1, 0, -1], "screened hybrid": [1, 0, -1]}, "charge_transition_levels": [{"transition": "(+1/0)", "caution": "Some of these results are doubtful; see the notes after them.", "from_the_vacuum_eV": {"HSE06": -5.69, "screened hybrid": -5.75, "r²SCAN+rVV10": -5.52, "r²SCAN+rVV10 with spin–orbit coupling": -5.5}, "above_the_valence_band_eV": {"HSE06": 0.75, "screened hybrid": 1.19, "r²SCAN+rVV10": 0.75, "r²SCAN+rVV10 with spin–orbit coupling": 0.74}, "below_the_conduction_band_eV": {"HSE06": 1.52, "screened hybrid": 1.99, "r²SCAN+rVV10": 1.32, "r²SCAN+rVV10 with spin–orbit coupling": 1.31}, "notes_on_the_results": {"caution": ["At the charge +1, r²SCAN+rVV10 has another shape or spin than HSE06, and rev-vdW-DF2 starts from that. At the charge +1 the same atoms were 0.2 eV lower as another defect, in HSE06, which isn't counted. At the charge 0 the same atoms were 1.3 eV lower as another defect, in HSE06, which isn't counted."]}}, {"transition": "(0/-1)", "caution": "Some of these results are doubtful; see the notes after them.", "from_the_vacuum_eV": {"HSE06": -4.21, "screened hybrid": -4.3, "r²SCAN+rVV10": -4.27, "rev-vdW-DF2": -4.37, "r²SCAN+rVV10 with spin–orbit coupling": -4.26}, "above_the_valence_band_eV": {"HSE06": 2.23, "screened hybrid": 2.65, "r²SCAN+rVV10": 2.0, "rev-vdW-DF2": 1.78, "r²SCAN+rVV10 with spin–orbit coupling": 1.98}, "below_the_conduction_band_eV": {"HSE06": 0.04, "screened hybrid": 0.53, "r²SCAN+rVV10": 0.07, "rev-vdW-DF2": -0.32, "r²SCAN+rVV10 with spin–orbit coupling": 0.07}, "notes_on_the_results": {"caution": ["At the charge 0 the same atoms were 1.3 eV lower as another defect, in HSE06, which isn't counted. At the charge -1 the same atoms were 0.4 eV lower as another defect, in HSE06, which isn't counted."]}}], "agreement_of_the_methods": "HSE06, r²SCAN+rVV10 and rev-vdW-DF2 agree on the sign of the formation energy from the elements, and span 0.61 eV, or 13% of the largest. HSE06, screened hybrid and r²SCAN+rVV10 agree on its charge at mid-gap. From the vacuum, the 3 functionals' (+1/0) levels span 0.23 eV, or 10% of HSE06's gap. From the vacuum, the 4 functionals' (0/-1) levels span 0.16 eV, or 7% of HSE06's gap.", "states": [{"charge": 1, "method": "HSE06", "net_spin_μB": 1, "structure": "One Hf lies 0.49 Å beyond the sheet's outer plane of atoms, with 2 Se at 2.56 Å and 3 In at 2.70 and 3.27 (×2) Å. A site of Se is empty, and around it In–In is 3.30 and 3.45 (×2) Å, against 4.04 Å in the perfect sheet. Of the host's atoms, these have drawn apart: In–Se from 2.65 to 3.38 Å and In–Se from 2.65 to 3.39 Å. The sheet bends by 0.3 Å across the cell.", "largest_moments_μB": ["Hf 0.33", "In 0.12", "In 0.12"], "Bader_charges_e": ["Hf +1.43"], "one_electron_levels_in_the_gap_eV": {"HSE06": ["0.06: up, filled, 64% on Se, 33% on In", "0.20: up, filled, 43% on In, 31% on Se, 27% on Hf", "0.55: up, filled, 45% on In, 32% on Se, 23% on Hf", "1.97: up, empty, 39% on Hf, 34% on In, 27% on Se", "2.09: up, empty, 39% on In, 33% on Se, 28% on Hf", "0.08: down, filled, 58% on Se, 34% on In, 8% on Hf", "0.30: down, filled, 45% on In, 30% on Se, 24% on Hf", "1.38: down, empty, 51% on In, 29% on Se, 20% on Hf", "2.05: down, empty, 37% on In, 36% on Hf, 27% on Se", "2.13: down, empty, 40% on In, 39% on Se, 21% on Hf"], "r²SCAN+rVV10 with spin–orbit coupling": ["0.05: filled", "0.09: filled", "0.37 (×2): filled", "0.42: filled", "1.40: empty", "1.49: empty", "1.94 (×2): empty"]}, "charge_correction_eV": 0.73, "nearest_atoms": ["Hf 0.00 -0.79 2.85", "In 1.65 1.65 1.45", "In -1.66 1.65 1.44", "Se 1.89 -2.51 2.60", "Se -1.89 -2.50 2.60", "In 0.00 -1.10 0.17", "Se -1.97 4.10 2.53", "Se 1.97 4.10 2.53", "Se 3.97 0.79 2.54", "Se -3.98 0.79 2.53"]}, {"charge": 0, "method": "HSE06", "net_spin_μB": 0, "structure": "One In lies 1.00 Å inwards and 0.52 Å sideways from a site of In, with 1 Hf at 2.69 Å and 3 In at 2.71 and 3.33 (×2) Å. From it, that site's other neighbours are 2 Se at 3.42 Å. One Hf lies 0.41 Å beyond the sheet's outer plane of atoms, with 2 Se at 2.61 Å and 3 In at 2.69 and 3.10 (×2) Å. A site of Se is empty, and around it In–In is 3.42 Å, against 4.04 Å in the perfect sheet. Those two sites are 2.65 Å apart. The sheet bends by 0.2 Å across the cell.", "Bader_charges_e": ["In +0.16", "Hf +1.42"], "one_electron_levels_in_the_gap_eV": {"HSE06": ["0.21: filled, 59% on Se, 37% on In, 5% on Hf", "0.49: filled, 43% on In, 30% on Hf, 28% on Se", "0.77: filled, 50% on In, 31% on Se, 20% on Hf", "2.20: empty, 45% on Se, 41% on In, 14% on Hf", "2.23: empty, 38% on Hf, 38% on In, 24% on Se"], "r²SCAN+rVV10 with spin–orbit coupling": ["0.20 (×2): filled", "0.48 (×2): filled", "0.75 (×2): filled", "1.81 (×2): empty", "1.92 (×2): empty"]}, "nearest_atoms": ["In 0.00 -0.70 0.24", "Hf 0.00 -0.40 2.91", "In 1.71 1.82 1.58", "In -1.71 1.81 1.58", "Se -1.92 -2.16 2.67", "Se 1.92 -2.16 2.67", "In 0.00 -1.15 -2.43", "Se -1.98 4.37 2.56", "Se 1.99 4.37 2.56", "In 1.93 2.21 -1.34", "In -1.94 2.21 -1.35", "In 1.98 -4.58 1.33", "In -1.98 -4.58 1.33", "Se 0.00 1.36 -3.10", "In 4.05 -1.18 1.31", "In -4.05 -1.18 1.31"], "next_states_found": [{"higher_by_eV": {"HSE06": 0.06}, "net_spin_μB": 0, "structure": "One Hf lies 0.42 Å beyond the sheet's outer plane of atoms, in a hollow, with 2 Se at 2.67 Å and 4 In at 2.83 (×2), 3.12 and 3.62 Å. A site of Se is empty, and around it In–In is 3.32 (×2) and 3.89 Å, against 4.04 Å in the perfect sheet. The sheet bends by 0.2 Å across the cell."}, {"higher_by_eV": {"HSE06": 0.34}, "net_spin_μB": 2, "structure": "One Hf lies 0.31 Å beyond the sheet's outer plane of atoms, in a hollow, with 2 Se at 2.66 Å and 4 In at 2.86 (×2), 3.27 and 3.43 Å. A site of Se is empty, and around it In–In is 3.23 (×2) and 4.25 Å, against 4.04 Å in the perfect sheet. Of the host's atoms, these have drawn together: In–In from 4.04 to 3.23 Å (×2). The sheet bends by 0.2 Å across the cell."}]}, {"charge": -1, "method": "HSE06", "net_spin_μB": 1, "structure": "One In lies 0.12 Å beyond the sheet's outer plane of atoms, with 2 Se at 2.82 Å, 1 Hf at 3.08 Å and 2 In at 3.32 Å. One Hf lies 0.46 Å beyond the sheet's outer plane of atoms, in a hollow, with 2 Se at 2.64 Å and 4 In at 2.84 (×2), 3.08 and 3.37 Å. A site of Se is empty, and around it In–In is 3.53 Å, against 4.04 Å in the perfect sheet. A site of In is empty, and around it Se–Se is 4.07 Å, against 4.04 Å in the perfect sheet. Those two sites are 2.65 Å apart. Of the host's atoms, these have drawn apart: In–Se from 2.65 to 3.31 Å (×2). The sheet bends by 0.2 Å across the cell.", "largest_moments_μB": ["Hf 0.70", "In 0.07"], "Bader_charges_e": ["In +0.41", "Hf +1.28"], "one_electron_levels_in_the_gap_eV": {"HSE06": ["0.03: up, filled, 63% on Se, 36% on In", "0.17: up, filled, 66% on Se, 34% on In", "0.48: up, filled, 51% on Se, 41% on In, 8% on Hf", "0.78: up, filled, 51% on In, 32% on Se, 17% on Hf", "0.84: up, filled, 47% on In, 31% on Se, 23% on Hf", "1.37: up, filled, 55% on Hf, 26% on In, 19% on Se", "0.04: down, filled, 65% on Se, 35% on In", "0.17: down, filled, 66% on Se, 34% on In", "0.60: down, filled, 50% on Se, 47% on In", "0.90 (×2): down, filled, 50% on In, 32% on Se, 19% on Hf"], "r²SCAN+rVV10 with spin–orbit coupling": ["0.17 (×2): filled", "0.47: filled", "0.53: filled", "0.81: filled", "0.85: filled", "0.95: filled", "1.04: filled", "1.44: filled"]}, "charge_correction_eV": 0.67, "nearest_atoms": ["In 0.77 0.44 2.65", "Hf -1.89 -1.09 2.93", "In 1.24 0.72 -1.04", "Se 1.44 3.18 2.68", "Se 3.47 -0.34 2.68", "In -2.01 0.88 0.88", "In -0.24 -2.18 0.88", "Se -4.41 -0.32 2.82", "Se -2.49 -3.66 2.82", "In -4.46 -2.58 1.36", "In 5.46 0.88 1.46", "In 3.49 4.29 1.46", "Se -2.50 3.13 2.42", "Se 1.46 -3.73 2.42", "In 3.55 -2.59 1.32", "In -0.46 4.37 1.32"], "next_states_found": [{"higher_by_eV": {"HSE06": 0.01}, "net_spin_μB": 1, "structure": "One Hf lies 0.46 Å beyond the sheet's outer plane of atoms, with 2 Se at 2.64 Å and 3 In at 2.66 and 3.12 (×2) Å. A site of Se is empty, and around it In–In is 3.28 Å, against 4.04 Å in the perfect sheet. Of the host's atoms, these have drawn together: In–In from 4.04 to 3.27 Å. Of the host's atoms, these have drawn apart: In–Se from 2.65 to 3.69 Å (×2). The sheet bends by 0.3 Å across the cell."}]}], "lowest_neutral_shapes_of_the_search": [{"method": "r²SCAN+rVV10, roughly, in the small cell", "above_the_lowest_eV": 0.0, "net_spin_μB": 0, "structure": "One Hf lies 0.53 Å beyond the sheet's outer plane of atoms, in a hollow, with 2 Se at 2.57 and 2.65 Å and 3 In at 2.71, 3.02 and 3.10 Å. A site of Se is empty, and around it In–In is 3.28, 3.33 and 3.53 Å, against 4.01 Å in the perfect sheet. Of the host's atoms, these have drawn apart: In–Se from 2.64 to 3.49 Å. The sheet bends by 0.2 Å across the cell."}, {"method": "r²SCAN+rVV10, roughly, in the small cell", "above_the_lowest_eV": 0.32, "net_spin_μB": 0, "structure": "One In lies 0.71 Å outwards and 0.81 Å sideways from a site of In, with 2 Se at 2.87 Å, 3 In at 3.02 and 3.23 (×2) Å and 1 Hf at 3.05 Å. One Hf lies 0.46 Å beyond the sheet's outer plane of atoms, in a hollow, with 2 Se at 2.68 Å and 4 In at 2.83 (×2), 3.05 and 3.62 Å. A site of Se is empty, and around it In–In is 3.89 Å, against 4.01 Å in the perfect sheet. Those two sites are 2.64 Å apart."}, {"method": "r²SCAN+rVV10, roughly, in the small cell", "above_the_lowest_eV": 0.63, "net_spin_μB": 2, "structure": "One Hf lies 0.32 Å beyond the sheet's outer plane of atoms, in a hollow, with 2 Se at 2.62 Å and 4 In at 2.83, 2.89 and 3.26 (×2) Å. A site of Se is empty, and around it In–In is 3.08, 3.18 and 4.20 Å, against 4.01 Å in the perfect sheet. Of the host's atoms, these have drawn together: In–In from 4.01 to 3.08 Å and In–In from 4.01 to 3.18 Å."}], "the_same_neutral_atoms_as_another_defect": {"lower_by_eV": {"HSE06": 1.27, "r²SCAN+rVV10": 1.1}, "method": "HSE06", "net_spin_μB": 0, "structure": "One Hf lies 0.12 Å from the sheet's middle plane, in line with a site of Se along the normal, with 1 Se at 2.82 Å and 6 In at 2.83 (×3) and 2.90 (×3) Å. A site of Se is empty, and around it In–In is 3.67 Å, against 4.04 Å in the perfect sheet. Of the host's atoms, these have drawn apart: In–In from 2.80 to 3.41 Å (×3)."}, "run_times": ["r²SCAN+rVV10 single point in our DFT code (36 atoms): 12 s on 4 vCPUs (AMD EPYC).", "r²SCAN+rVV10 rough relaxations of the search, up to eight in turn, in our DFT code, 19 runs (36 atoms): 41 to 2,267 s each on 4 vCPUs (AMD EPYC 9755).", "relaxations with a learned potential, and not DFT (36 atoms): 5 s on one shared H100.", "r²SCAN+rVV10 single point in our DFT code, 7 runs (144 atoms): 79 to 398 s each on 16 vCPUs (AMD EPYC, AMD EPYC 9755).", "r²SCAN+rVV10 relaxation in our DFT code, 14 runs (144 atoms): 192 to 1,732 s each on 16 vCPUs (AMD EPYC 9755, Intel Xeon 6975P-C).", "HSE06 single point in our DFT code (144 atoms): 15 s on one H200.", "HSE06 relaxation in our DFT code, 23 runs (144 atoms): 16 to 79 s each on one H100.", "r²SCAN+rVV10 relaxation in our DFT code, in which at least one calculation stopped for want of memory (144 atoms): 528 s on 16 vCPUs (Intel Xeon 6975P-C).", "r²SCAN+rVV10 relaxation in our DFT code (144 atoms): 27 s on one H100.", "r²SCAN+rVV10 search for a lower electronic state in our DFT code, 5 runs (144 atoms): 656 to 2,019 s each on 16 vCPUs (AMD EPYC 9755, Intel Xeon 6975P-C, Intel Xeon Platinum 8259CL, Intel Xeon Platinum 8488C).", "HSE06 search for a lower electronic state in our DFT code, 8 runs (144 atoms): 57 to 88 s each on one H100.", "r²SCAN+rVV10 search for a lower electronic state in our DFT code, in which at least one calculation stopped for want of memory, 3 runs (144 atoms): 459 to 552 s each on 16 vCPUs (AMD EPYC 9755, Intel Xeon 6975P-C).", "r²SCAN+rVV10 search for a lower electronic state in our DFT code, 3 runs (144 atoms): 31 to 47 s each on one H100.", "screened hybrid single point in our DFT code (144 atoms): 53 s on one H200.", "screened hybrid single point with a search for a lower electronic state in our DFT code, 5 runs (144 atoms): 104 to 217 s each on one H100.", "rev-vdW-DF2 single point in our DFT code (144 atoms): 48 s on 16 vCPUs (AMD EPYC).", "rev-vdW-DF2 relaxation with a search for a lower electronic state in our DFT code, 5 runs (144 atoms): 230 to 1,056 s each on 16 vCPUs (AMD EPYC 9755, Intel Xeon 6975P-C).", "r²SCAN+rVV10 spin–orbit single point in our DFT code (144 atoms): 18 s on one H200.", "r²SCAN+rVV10 spin–orbit single point with a search for a lower electronic state in our DFT code, 5 runs (144 atoms): 35 to 79 s each on one H100."]}